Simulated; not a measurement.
{"formula": "Cu12Sb4S13", "space_group": "I-43m", "property": "the elastic constants, and the bulk, shear and Young's moduli", "method": {"name": "small strains, starting from the crystal as relaxed in rVV10", "program": "VASP 6.6.1", "run_in": "rVV10", "as_run": ["VASP strained the relaxed crystal, in rVV10."], "in_general": "The cell is strained slightly along each independent direction, its atoms are relaxed, and the elastic constants are read from the stresses, in the ground state's own method and magnetic order. The moduli are Hill's means for a dense polycrystal at 0 K. They say how a perfect crystal gives at first, and nothing of when it yields or breaks. Our DFT code, VASP or ABINIT gives the forces and stresses, and our own scripts fit the constants to them. Outside our DFT code they also relax the atoms, and they correct VASP's stress for its cutoff."}, "notes": ["VASP strained the relaxed crystal, in rVV10."], "caution": "Some of these results are doubtful; see the notes after them.", "structure": {"cell": {"a": 10.449}, "sites": [["Cu", "12d", 0.25, 0.5, 0], ["Cu", "12e", 0.2232, 0, 0], ["Sb", "8c", 0.2273, 0.2273, 0.2273], ["S", "2a", 0, 0, 0], ["S", "24g", 0.1164, 0.1164, 0.6345]], "relaxed_in": "rVV10", "starting_structure": "a measured one from the Crystallography Open Database"}, "values": {"bulk_modulus_in_GPa": null, "shear_modulus_in_GPa": null, "Young's_modulus_in_GPa": null}, "notes_on_the_results": {"notes": ["Stiffness: a strain of about 2% moves atoms by up to 0.40 Å, too far for the stresses to be taken as linear in it, so there are no reliable elastic constants. The crystal is very soft along that motion, or unstable. Atoms of the site Cu2 move furthest, one of them roughly along [10−1], under the strain ε₃ = −2%, ε₆ = +3%.", "A linear fit to the stresses all the same gives, in GPa, C₁₁ = 67.4, C₁₂ = 47.0, C₄₄ = 12.2 (atoms relaxed under strains of about 2%). Hill's mean of those gives a bulk modulus of 53.8 GPa and a shear modulus of 11.4 GPa. These numbers may be far off, and don't count as results."]}, "run_times": {"this_calculation": ["The learned potential PET-OMat, finite-difference Hessian to precondition DFT's relaxation, 2 runs (29 atoms): 13 to 14 s each on 4 vCPUs (AMD EPYC).", "VASP, rVV10 relaxation in a fixed cell for the elastic constants, 2 runs (29 atoms, 7×7×7 k-mesh): 1.8 h (8 steps) and 2.5 h (10 steps) on 32 vCPUs (AMD EPYC).", "Together these used 138 vCPU-hours."]}}